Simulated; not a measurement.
{"formula": "BaAgSb", "space_group": "P6_3/mmc", "property": "point defect", "of": {"defect": "interstitial Sb"}, "method": {"name": "r²SCAN+rVV10 supercell at one k-point, searched from several starting structures in PBEsol, corrected for its size, and set against HSE06's band edges", "program": "VASP 6.6.1, with our DFT code for the band edges and the permittivity, and pydefect 0.10.1 for the correction", "known_error": "This sort of defect wasn't checked systematically, but donors' levels deeper than 0.1 eV were 0.4 eV from measured ones on average, and anion vacancies' 0.6 eV; formation energies were 0.5 eV off for Schottky and Frenkel pairs, nearly all in halides, and a like calculation of neutral oxygen vacancies was 0.8 eV off."}, "notes": ["Charges from −1 to −3 were calculated, in a supercell of 48 atoms whose images lie 9.7 Å apart. There, at one mean-value k-point, away from Γ, VASP relaxed nine defect structures with PBEsol, and then, with r²SCAN+rVV10, the best at each charge that the defect held. A relaxation stops, often at its first step in the second functional, once it is predicted to gain under 4 meV more in the first or 8 meV in the second, and that gain is counted. One that runs out of steps may have up to 50 meV left. The size correction (after Kumagai and Oba) uses a static permittivity of 19 to 20 by axis.", "The remaining notes are on the crystal's structure and ground state.", "With spin–orbit coupling a gap in r²SCAN+rVV10 is usually too narrow, so it needn't be nearer the real one than the gap without."], "caution": "The crystal's structure or ground state is in some doubt; see the notes after the results.", "values": {"host_band_gap_eV": 0.51, "stable_charges": [0, -1, -2], "further_charges_may_be_stable": true, "transition_levels": [{"charges": "0/-1", "above_valence_band_eV": 0.01, "below_conduction_band_eV": 0.5, "kind": "shallow acceptor"}, {"charges": "-1/-2", "above_valence_band_eV": 0.41, "below_conduction_band_eV": 0.09}], "formation_energy_with_fermi_level_at_valence_band_top_eV": {"0": 1.64, "-1": 1.65, "-2": 2.06, "-3": 2.65}, "formation_energy_with_fermi_level_in_mid_gap_eV": 1.4, "growth_for_these_energies": {"favours_the_defect": "most", "chemical_potentials_from_elements_at_0_K_eV": {"Sb": -0.05}, "in_equilibrium_with": ["solid BaAg₂Sb₂ from our own calculations", "solid BaSb₃ from the Materials Project"]}, "opposite_growth": {"chemical_potentials_from_elements_at_0_K_eV": {"Sb": -1.83}, "in_equilibrium_with": ["elemental Ag", "solid Ba₃Sb₂ from our own calculations"], "adds_to_formation_energy_eV": 1.78}, "unpaired_electrons": {"-1": 0, "-2": 1}}, "structure": {"cell": {"a": 4.843, "c": 9.202}, "sites": [["Ba", "2a", 0, 0, 0], ["Ag", "2c", "1/3", "2/3", 0.25], ["Sb", "2d", "1/3", "2/3", 0.75]], "relaxed_in": "r²SCAN+rVV10", "starting_structure": "a calculated one from the Materials Project"}, "ground_state": {"method": "r²SCAN+rVV10", "program": "our DFT code", "energy_above_hull_meV_per_atom": 0, "magnetic_order": "none"}, "notes_on_the_results": {"notes": ["Aligned by the mean electrostatic potential, HSE06's valence-band top lies 0.17 eV below r²SCAN+rVV10's, and its conduction-band bottom 0.16 eV above r²SCAN+rVV10's, whose gap is 0.18 eV with the supercell's settings. These values leave out spin–orbit coupling, which narrows the ground state's gap by 0.16 eV. Unless it is said below, a deep level stays put while those edges move, so its depth changes by that edge's shift.", "The level (0/−1) is shallow: no supercell had that charge, and a hydrogen-like model with a calculated band mass of 0.16 free-electron masses binds it by under 0.01 eV.", "At a charge of −2, with one unpaired electron, it has 4 Ag at 2.92 to 2.98 Å, 1 Sb at 2.94 Å and 3 Ba at 3.19 to 3.22 Å, and one Sb atom has moved 1.5 Å away from it. At a charge of −1, it has 1 Sb at 2.84 Å, 4 Ag at 2.95 to 3.02 Å and 3 Ba at 3.22 Å, and one Sb atom has moved 1.4 Å away from it.", "From its element at 0 K, whatever else that would form, it costs 0.05 eV less.", "No run was made at a charge of 0, so a deeper state there isn't ruled out. No run was made at a positive charge, since the search stops where PBEsol shows no level of the defect's own for more holes, so such a state isn't ruled out. That near the conduction-band bottom, and at so high a charge, (−1/−2) may not lie in the gap at all, given the error of the correction for the cell's size.", "At a charge of −3, where it isn't stable, the last carriers may be the band's own, which only so small a cell holds near the defect. The level (−1/−2) lies inside r²SCAN's own conduction band, and would leave the gap if it moved with that edge to HSE06's. Each charge's spin was chosen at a k-point that splits degenerate levels, and in PBEsol unless another came close there, so a higher one may be the true one. Only its likeliest places were calculated, so a lower one may have been missed. Only the nearest neighbours are listed, so longer bonds may be left out.", "The remaining notes are on the crystal's structure and ground state.", "In r²SCAN+rVV10, a gap as narrow as this crystal's is often half the real one, or less."]}, "run_times": {"this_property": ["Our DFT code, r²SCAN single point, 2 runs (6 atoms): 6 s (75 k-points) and 8 s (256 k-points) on 4 vCPUs (AMD EPYC).", "Our DFT code, r²SCAN single point with band energies, 4 runs (6 atoms): from 5 s (144 k-points, bands at 4 k-points) to 11 s (196 k-points, bands at 84 k-points) on 4 vCPUs (AMD EPYC), summing to 30 s.", "Our DFT code, HSE06 single point (6 atoms, 108 k-points): 20 s on 16 vCPUs (AMD EPYC).", "Our DFT code, r²SCAN DFPT Γ-point phonons, permittivity and Born charges with their ground state (6 atoms, 196 k-points, 726-point k-mesh for the density and further k-points of its own for the field's response): 65 s on 16 vCPUs (AMD EPYC).", "pydefect, finite-size charge corrections, 12 runs: 2 to 4 s each on 4 vCPUs (Intel Xeon), summing to 29 s.", "Its runs, timed or not, include those on the perfect crystal, and any on an element, but not those behind its hull of competing phases."]}}